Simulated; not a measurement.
{"title": "On fluorinated bixbyite Y₂O₃(111), with 3.1 F per nm², one Y atom takes 1 Cl in exchange for the surface's halide", "sort": "ligand exchange", "process": "A model of a step in thermal atomic layer etching. Materials and reagents are varied systematically, so this pair needn't be a known or workable etch.", "surface": "fluorinated bixbyite Y₂O₃(111), with 3.1 F per nm². The reacting atom is one of the top Y atoms, chosen for its bonds to F. It starts with 3 O and 3 F as neighbours, of which no F is terminal.", "notation": "Each energy is that of its equation's right side less the left, so it's negative where energy is released. What isn't in square brackets is a gas.", "series": [{"series": "On fluorides and fluorinated surfaces, a metal atom takes 1 Cl in exchange for the surface's halide", "what_changes": "the surface", "here": "fluorinated bixbyite Y₂O₃(111), with 3.1 F per nm²"}, {"series": "On fluorinated bixbyite Y₂O₃(111), with 3.1 F per nm², one Y atom takes 1 of an anionic ligand in exchange for the surface's halide", "what_changes": "the ligand", "here": "Cl"}, {"series": "On fluorinated bixbyite Y₂O₃(111), with 3.1 F per nm², one Y atom takes one Cl after another", "what_changes": "their number", "here": 1}], "method": {"slab": "The slab was cut from the bulk crystal, with 3 trilayers, of which the lowest is held. Some of the top layer's O were each exchanged for two F, at places that were sought with the learned potential PET-MAD and ranked in r²SCAN+rVV10. Its back has the same ending, which is held too. For this record DFT relaxed all but the 43 held atoms of the slab's 126 (Y₄₈O₆₆F₁₂), in a periodic cell of 14.97 by 14.97 Å at 120° (1.94 nm²) that is 27.5 Å high.", "dft": "Plane-wave PAW DFT in our DFT code, with a cutoff of 570 eV (around which the plane waves fade out), the Γ point alone, Gaussian smearing of 0.02 eV and a dipole correction. Each gas is one molecule in a box, at the same cutoff. Structures were converged on r²SCAN+rVV10's own forces, to 0.03 eV/Å unless a doubt says otherwise, by our optimiser, in which a learned potential only chooses the next point. Each energy is then a single point with a search for lower electronic states, magnetic ones included. The values in HSE06-D3(BJ), rev-vdW-DF2, RPBE and ωB97M-V are such single points on r²SCAN+rVV10's structures, and not those methods' own minima or saddles. RPBE has no dispersion term, so can put a state that dispersion binds, as it does a large adsorbed molecule, far too high.", "search": "Each changed surface was searched with the potential PET-MAD-S 1.6, learned from r²SCAN without spin, with D3(BJ) added, in 144 to 528 relaxations from random starts, short hot dynamics, ligands placed anew and hops of anions. Only forms in which every ligand is whole and bonded to the reacting atom, and no other metal atom has moved by over 1.6 Å, were counted. Those counts include a deeper search, from new starts and with more moves of anions, for the surface without its Y atom and 3 F. The vacancy was also searched without the limit on moves, which found nothing over 0.1 eV below the given form. More starts were then made from these states' forms and their relatives' (with other ligands, or more or fewer, on this slab or a like one), and most were first relaxed and ranked with a second learned potential. Such a start led DFT to the given form of [the surface without its Y atom and 3 F]. This record's counts and times leave out that ranking, and the starts that weren't kept. Molecules' shapes and spins were searched with the learned potential OrbMol-v2. DFT relaxed the lowest one or few of each, and its own lowest is given. A lower form may exist."}, "known_errors": ["This sort missed our check against the temperatures at which chlorosilanes and TiCl₄ begin to etch fluoride powders, which tests only an order. Over 17 cases, the energy of an atom's whole removal from one flat face in r²SCAN+rVV10 put 28 of 38 like pairs (74%) in the measured order, where the mark was 75% and chance gives 50%. Those cases rest on seven slabs, and no other ligand or sort of surface was tested.", "A search with twice the effort and another seed led DFT to a form of one of the changed surfaces over 0.1 eV lower in 11 of 46 repeated cases (by up to 1.33 eV). Those repeats were made without any deeper search. On halides, slabs with 1.5 to 2.1 times the atoms changed 12 cases' energies by 0.076 eV on average (2.1% of their mean size), and by at most 0.22. VASP, on the same structures and where it found the same total moments, changed 26 cases' energies by 0.035 eV on average (1.3% of their mean size), and by at most 0.18. A finer k-mesh changed 24 cases' energies by 0.007 eV on average (0.2% of their mean size), and by at most 0.08.", "With two or more ligands on the atom, one search alone can miss a far lower form. ", "Molecules and crystals passed our check of the changes between like cases, against measured or tabulated enthalpies, which include the vibrations that these energies lack. r²SCAN+rVV10's mean errors, with their shares of the enthalpies' mean size, were 0.17 eV (5%) for 19 sublimations of halides, 0.10 eV (9%) for 13 gaseous dimers and adducts, 0.31 eV (33%) for 9 gas reactions that each exchange two to four F for Cl (half of it from InF₃ alone) and 0.33 eV (35%) for 4 reactions that form gaseous acetylacetonates. In the first two groups its values mostly lie above the enthalpies. On r²SCAN+rVV10's structures the four shares were 4, 8, 50 and 52% in HSE06-D3(BJ); 11, 10, 39 and 46% in rev-vdW-DF2; 43, 42, 41 and 53% in RPBE; 4, 5, 35 and 24% in ωB97M-V.", "Energies are electronic ones, extrapolated to no smearing, with no zero-point, thermal or entropy terms and no spin–orbit coupling. They hold for this slab and coverage, and the slab's size wasn't varied for this case.", "These are differences between minima. No barrier was calculated, nor any decomposition of the ligands, and each gas is the one written molecule, though some would condense or form larger ones."], "values": [{"quantity": "energy to take up the last ligand from its acid", "definition": "[the starting surface] + HCl → [the surface with 1 Cl on its Y atom and 1 F fewer] + HF", "eV": {"r²SCAN+rVV10": -0.01, "HSE06-D3(BJ)": -0.17, "rev-vdW-DF2": 0.04, "RPBE": 0.18, "ωB97M-V": -0.02}, "agreement": "The 4 methods with dispersion disagree on the sign, and span 0.21 eV."}, {"quantity": "energy for the atom to leave with its ligands", "definition": "[the surface with 1 Cl on its Y atom and 1 F fewer] → [the surface without its Y atom and 3 F] + YF₂Cl", "eV": {"r²SCAN+rVV10": 8.57, "HSE06-D3(BJ)": 8.43, "rev-vdW-DF2": 7.69, "RPBE": 5.71, "ωB97M-V": 8.86}, "agreement": "The 4 methods with dispersion agree on the sign, and span 1.17 eV, or 14% of r²SCAN+rVV10's value. RPBE, without dispersion, has the same sign as r²SCAN+rVV10."}, {"quantity": "energy for the atom to leave as its plain halide", "definition": "[the starting surface] → [the surface without its Y atom and 3 F] + YF₃", "eV": {"r²SCAN+rVV10": 8.57, "HSE06-D3(BJ)": 8.31, "rev-vdW-DF2": 7.67, "RPBE": 5.84, "ωB97M-V": 8.84}, "agreement": "The 4 methods with dispersion agree on the sign, and span 1.17 eV, or 14% of r²SCAN+rVV10's value. RPBE, without dispersion, has the same sign as r²SCAN+rVV10."}, {"quantity": "energy of the whole removal from this site", "definition": "[the starting surface] + HCl → [the surface without its Y atom and 3 F] + YF₂Cl + HF", "eV": {"r²SCAN+rVV10": 8.56, "HSE06-D3(BJ)": 8.25, "rev-vdW-DF2": 7.74, "RPBE": 5.89, "ωB97M-V": 8.84}, "agreement": "The 4 methods with dispersion agree on the sign, and span 1.10 eV, or 13% of r²SCAN+rVV10's value. RPBE, without dispersion, has the same sign as r²SCAN+rVV10."}, {"quantity": "energy to take up the last ligand from another reagent", "definition": "[the starting surface] + SiCl₄ → [the surface with 1 Cl on its Y atom and 1 F fewer] + SiFCl₃", "eV": {"r²SCAN+rVV10": -0.55, "HSE06-D3(BJ)": -0.61, "rev-vdW-DF2": -0.44, "RPBE": -0.28, "ωB97M-V": -0.54}, "agreement": "The 4 methods with dispersion agree on the sign, and span 0.17 eV, or 31% of r²SCAN+rVV10's value. RPBE, without dispersion, has the same sign as r²SCAN+rVV10."}, {"quantity": "energy of the whole removal from this site by that reagent", "definition": "[the starting surface] + SiCl₄ → [the surface without its Y atom and 3 F] + YF₂Cl + SiFCl₃", "eV": {"r²SCAN+rVV10": 8.02, "HSE06-D3(BJ)": 7.82, "rev-vdW-DF2": 7.26, "RPBE": 5.43, "ωB97M-V": 8.31}, "agreement": "The 4 methods with dispersion agree on the sign, and span 1.05 eV, or 13% of r²SCAN+rVV10's value. RPBE, without dispersion, has the same sign as r²SCAN+rVV10."}], "states": {"about": "All of these are r²SCAN+rVV10's, unless a key names another method. An atom's number is its place in the cell, and a bonded neighbour is any atom within about 1.3 times the sum of the covalent radii. A slab's gap and edges are those of the whole thin slab at its k-points, surface states and underside included, so they aren't the material's own. Where a molecule has no bound empty level, its LUMO is a state of its box. The dipole is the whole cell's, and is positive where its positive end is on top. Numbers differ from state to state. Positions are those of the reacting atom, its ligands and their bonded neighbours, or of the atoms around a vacancy, with the vacuum along +z.", "each": [{"state": "the starting surface", "formula": "Y₄₈O₆₆F₁₂", "bonded_neighbours_Å": {"Y102": "O86 2.19, O85 2.19, O84 2.19, F121 2.33, F123 2.33, F122 2.33"}, "bonds_that_tie_it_to_the_surface_Å": {"Y102": [2.19, 2.19, 2.19, 2.33, 2.33, 2.33]}, "bader_charges_e": {"Y102": 2.26}, "gap_eV": {"r²SCAN+rVV10": 4.25, "HSE06-D3(BJ)": 5.17}, "band_edges_from_the_vacuum_eV": {"r²SCAN+rVV10": {"highest_filled": -6.06, "lowest_empty": -1.8}, "HSE06-D3(BJ)": {"highest_filled": -6.75, "lowest_empty": -1.59}}, "dipole_e_Å": 0.07, "positions_Å": "O84 9.13 14.06 12.33; O85 7.61 10.98 12.33; O86 5.71 13.84 12.33; Y102 7.48 12.96 13.26; F121 7.43 14.99 14.40; F122 9.27 11.99 14.40; F123 5.75 11.90 14.40"}, {"state": "the surface with 1 Cl on its Y atom and 1 F fewer", "formula": "Y₄₈O₆₆ClF₁₁", "bonded_neighbours_Å": {"Y102": "O84 2.16, O86 2.19, O85 2.19, F122 2.33, F121 2.33, Cl126 2.78"}, "bonds_that_tie_it_to_the_surface_Å": {"Y102": [2.16, 2.19, 2.19, 2.33, 2.33]}, "ligands'_bonds_to_metal_atoms_Å": ["Cl: Cl126–Y99 2.85, Cl126–Y102 2.78, Cl126–Y109 2.84"], "rise_from_its_starting_place_Å": -0.01, "bader_charges_e": {"Y102": 2.22, "Cl126": -0.79}, "gap_eV": {"r²SCAN+rVV10": 4.27, "HSE06-D3(BJ)": 5.19}, "band_edges_from_the_vacuum_eV": {"r²SCAN+rVV10": {"highest_filled": -6.2, "lowest_empty": -1.93}, "HSE06-D3(BJ)": {"highest_filled": -6.89, "lowest_empty": -1.71}}, "dipole_e_Å": -0.08, "positions_Å": "O84 9.15 14.07 12.32; O85 7.58 10.99 12.35; O86 5.71 13.81 12.35; Y99 5.62 9.80 13.19; Y102 7.52 12.99 13.25; Y109 3.79 13.13 13.55; F121 7.45 15.02 14.38; F122 9.30 12.00 14.38; Cl126 5.79 11.88 15.12"}, {"state": "HCl", "formula": "HCl", "bonded_neighbours_Å": {"H1": "Cl2 1.28"}, "bader_charges_e": {"H1": 0.29, "Cl2": -0.29}}, {"state": "HF", "formula": "HF", "bonded_neighbours_Å": {"H1": "F2 0.92"}, "bader_charges_e": {"H1": 0.72, "F2": -0.72}}, {"state": "the surface without its Y atom and 3 F", "formula": "Y₄₇O₆₆F₉", "other_starts_relaxed_by_dft_lie_higher_by_eV": [0.17, 0.38, 0.61], "bonded_neighbours_Å": {"O85": "Y109 2.07, Y61 2.15, Y99 2.30", "O84": "Y110 2.07, Y59 2.15, Y100 2.30", "O86": "Y108 2.07, Y60 2.15, Y101 2.31", "F121": "Y109 2.23, Y100 2.24", "F122": "Y108 2.23, Y99 2.24", "F120": "Y110 2.23, Y101 2.24", "Y110": "O84 2.07, O117 2.23, O88 2.24, O92 2.28, F120 2.23", "Y108": "O86 2.07, O119 2.23, O89 2.23, O90 2.28, F122 2.23"}, "gap_eV": {"r²SCAN+rVV10": 3.64, "HSE06-D3(BJ)": 4.48}, "dipole_e_Å": 0.29, "positions_Å": "O84 9.35 14.15 12.23; O85 7.58 10.74 12.23; O86 5.52 13.98 12.23; Y108 4.05 13.18 13.46; Y110 9.39 15.81 13.46; F120 7.50 15.48 14.60; F121 9.66 11.68 14.60; F122 5.29 11.71 14.60"}, {"state": "YF₂Cl", "formula": "YClF₂", "bonded_neighbours_Å": {"Y1": "F2 1.98, F3 1.98, Cl4 2.47"}, "bader_charges_e": {"Y1": 2.27, "F2": -0.76, "F3": -0.76, "Cl4": -0.76}, "homo_lumo_gap_eV": {"r²SCAN+rVV10": 5.08, "HSE06-D3(BJ)": 5.67}, "positions_Å": "Y1 8.06 7.57 8.42; F2 8.42 6.99 6.56; F3 6.69 6.57 9.43; Cl4 9.31 9.44 9.45"}, {"state": "YF₃", "formula": "YF₃", "bonded_neighbours_Å": {"Y1": "F2 1.99, F4 1.99, F3 1.99"}, "bader_charges_e": {"Y1": 2.32, "F4": -0.77}}, {"state": "SiCl₄", "formula": "SiCl₄", "bonded_neighbours_Å": {"Si1": "Cl3 2.02, Cl2 2.02, Cl5 2.02, Cl4 2.02"}, "bader_charges_e": {"Si1": 3.03, "Cl5": -0.76}}, {"state": "SiFCl₃", "formula": "SiCl₃F", "bonded_neighbours_Å": {"Si1": "F2 1.57, Cl3 2.01, Cl4 2.01, Cl5 2.01"}, "bader_charges_e": {"Si1": 3.14, "F2": -0.86, "Cl5": -0.76}}]}, "run_times": ["r²SCAN+rVV10 relaxation in our DFT code, with the learned potential PET-MAD choosing the steps, 8 runs (122 to 126 atoms): 54 to 110 s each on 16 vCPUs (AMD EPYC, AMD EPYC 9755, Intel Xeon).", "r²SCAN+rVV10 single point in our DFT code, with a search for lower electronic states, 8 runs (122 to 126 atoms): 121 to 283 s each on 16 vCPUs (AMD EPYC, AMD EPYC 9755, Intel Xeon).", "search for low forms with the learned potential PET-MAD and D3(BJ), 5 runs (122 to 126 atoms): 1,256 to 2,881 s each on 16 vCPUs (AMD EPYC, Intel Xeon).", "search for low forms with the learned potential PET-MAD and D3(BJ) (126 atoms): 2,419 s on 32 vCPUs (AMD EPYC).", "rev-vdW-DF2 single point in our DFT code, with a search for lower electronic states, 3 runs (122 to 126 atoms): 57 to 161 s each on 16 vCPUs (AMD EPYC, AMD EPYC 9755).", "RPBE single point in our DFT code, with a search for lower electronic states, 3 runs (122 to 126 atoms): 79 to 110 s each on 16 vCPUs (AMD EPYC 9755, Intel Xeon).", "HSE06-D3(BJ) single point in our DFT code, with a search for lower electronic states, 2 runs (126 atoms): 20 to 28 s each on one H200.", "ωB97M-V single point in our DFT code, with a search for lower electronic states, 2 runs (126 atoms): 46 to 61 s each on one H200.", "search for a molecule's low forms with the learned potential OrbMol-v2, 6 runs (2 to 5 atoms): 9 to 18 s each on 8 vCPUs (AMD EPYC, Intel Xeon).", "r²SCAN+rVV10 relaxation of a molecule in our DFT code, with the learned potential OrbMol-v2 choosing the steps, 6 runs (2 to 5 atoms): 12 to 24 s each on 16 vCPUs (AMD EPYC).", "r²SCAN+rVV10 single point of a molecule in our DFT code, with a search for lower electronic states, 6 runs (2 to 5 atoms): 31 to 46 s each on 8 vCPUs (AMD EPYC).", "rev-vdW-DF2 single point of a molecule in our DFT code, with a search for lower electronic states, 6 runs (2 to 5 atoms): 18 to 31 s each on 8 vCPUs (AMD EPYC).", "RPBE single point of a molecule in our DFT code, with a search for lower electronic states, 6 runs (2 to 5 atoms): 9 to 19 s each on 8 vCPUs (AMD EPYC).", "HSE06-D3(BJ) single point of a molecule in our DFT code, with a search for lower electronic states, 6 runs (2 to 5 atoms): 17 to 42 s each on 8 vCPUs (AMD EPYC, Intel Xeon).", "ωB97M-V single point of a molecule in our DFT code, with a search for lower electronic states, 6 runs (2 to 5 atoms): 60 to 103 s each on 8 vCPUs (AMD EPYC).", "HSE06-D3(BJ) single point in our DFT code, with a search for lower electronic states (122 atoms): 22 s on one H100.", "ωB97M-V single point in our DFT code, with a search for lower electronic states (122 atoms): 58 s on one H100."]}